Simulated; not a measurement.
{"formula": "SrWF5", "space_group": "C2/c", "property": "orbital make-up of the electronic states", "method": {"name": "r²SCAN+U (U = 3 eV on W), with Löwdin's projections of the states", "program": "our DFT code", "known_error": "In our tests on eleven compounds of Cr to Ni, VASP's U, which acts on other orbitals than our DFT code's, gave the d states 1 to 9 points more of the valence edge, in one made the lowest empty state another band's, and moved the d states' centre up by up to 0.4 eV and the anion's p down by up to 0.6 in the five where those were compared, while another choice of orbitals often changes a share by 10 to 60% of itself."}, "notes": ["Our DFT code projects the states on free atoms' orbitals, made orthogonal by Löwdin's method, and our own script averages over energy, so counts and shares are approximate.", "A shell's centre is the mean energy of the middle 80% of its filled states, over all its element's atoms, and its marks are the means around their 10% and 90% points. Its count includes its share of the bonds, so a formally empty shell has one too.", "What a shell has below the lowest energy that is counted, as in the 2s bands of N, O and F, is left out, so its count can be short.", "Energies are from the valence-band top, and states are counted down to −12 eV. A shell may have gaps between its marks, so its centre is a mean and needn't be a level. Weight in a distant band can pull a mark far out, and the centre too.", "The U lowers the filled states of the shell that it acts on and raises the empty ones, so these figures depend on its size.", "The shares of the highest filled and the lowest empty state are means over any states that are degenerate with them. Those within 0.3 eV can differ, since a flatter band nearby can outweigh that state.", "The empty d shell of Sr is projected on for the shares, and not for the counts.", "The d shell of Sr is wide enough to take in part of the neighbours' states, so its weight in the filled states can be too high.", "These states are calculated without spin–orbit coupling, which would split W 5d.", "The remaining notes are on the crystal's structure and ground state.", "The gap in r²SCAN+U may be too narrow, but a U on Mo or W can also open a gap in a crystal that is really a metal.", "The magnetic orders were compared without spin–orbit coupling, which is strong on W, and can change which is lowest.", "r²SCAN+U can choose the wrong magnetic order, or give one to a crystal that really has none."], "caution": "Some of these results are doubtful; see the notes after them.", "structure": {"cell": {"a": 9.651, "b": 7.013, "c": 8.029, "beta": 114.4}, "sites": [["Sr", "4e", 0, 0.4621, 0.25], ["W", "4a", 0, 0, 0], ["F", "4e", 0, 0.0935, 0.25], ["F", "8f", 0.0074, 0.295, 0.9741], ["F", "8f", 0.2318, 0.0222, 0.6186]], "relaxed_in": "r²SCAN+U (U = 3 eV on W)", "starting_structure": "a calculated one from the Alexandria database"}, "values": {"filled_shells": {"W 5d": {"electrons_per_atom": 3.8, "centre_eV": -2.62, "lower_mark_eV": -6.8, "upper_mark_eV": 0.0}, "F 2p": {"electrons_per_atom": 5.7, "centre_eV": -5.16, "lower_mark_eV": -6.8, "upper_mark_eV": -4.0}}, "shares_within_0.3_eV_of_the_valence_band_top_percent": {"W 5d": 71, "F 2p": 27, "Sr 4d": 1, "the rest": 1}, "shares_within_0.3_eV_of_the_conduction_band_bottom_percent": {"W 5d": 8, "F 2p": 2, "Sr 4d": 1, "the rest": 88}, "shares_of_the_highest_filled_state_percent": {"W 5d": 69, "F 2p": 29, "the rest": 1}, "shares_of_the_lowest_empty_state_percent": {"W 5d": 7, "Sr 4d": 1, "F 2p": 1, "the rest": 91}}, "ground_state": {"method": "r²SCAN+U", "program": "our DFT code", "energy_above_hull_meV_per_atom": 48, "magnetic_order": "antiferromagnetic"}, "notes_on_the_results": {"notes": ["The rest of the states lies in shells that aren't named, such as most elements' outer s, or in no orbital, as between the atoms. At the conduction-band bottom it is so large that the named shells are a poor description. Most metals' empty p shells aren't projected on, so their neighbours' counts and shares take in part of that weight.", "The remaining notes are on the crystal's structure and ground state.", "The lowest calculated mixture of competing phases rests on the fitted energy of W, with which that metal's compounds are usually off by 0.1 eV for each of its atoms, and seldom by over 0.3. Alloys and other metal-rich compounds of W are left out in r²SCAN+U, and one of them might lower the mixture."]}, "run_times": {"this_property": ["Our DFT code, r²SCAN+U single point with density of states, 2 runs (14 atoms, 100 k-points, 800-point k-mesh for the density of states, spin-polarised): 87 s to 1.7 min each on 16 vCPUs (AMD EPYC).", "Of these, the runs added for the analysis of the shells (methods run: r²SCAN+U) used 23 vCPU-minutes.", "Of these, the runs added for the analysis of the band edges (methods run: r²SCAN+U) used 27 vCPU-minutes.", "A calculation may also rest on runs that weren't added for it."]}}